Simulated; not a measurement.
{"formula": "Pd6AgAu5", "space_group": "Cmmm", "property": "Bader charges", "method": {"name": "r²SCAN, with Bader's analysis of the density", "program": "our DFT code", "known_error": "In our tests on over 100 crystals, our DFT code's and VASP's mean charges of an element differed by 0.01 e in the median, and by about 0.3 e at most, in perchlorates, where our DFT code's match a calculation with all the electrons."}, "notes": ["A Bader charge is not an oxidation state: in a salt it's usually smaller, and in an alloy it also counts how the atoms share the space.", "Our own script averages the atoms' charges, and gives any maximum of the density on a bond between two like atoms of a non-metal or metalloid to those atoms.", "Electrons between the atoms, as in an electride, count as an atom's unless the density has a maximum there.", "The values leave out spin–orbit coupling."], "caution": "The crystal's structure or ground state is in some doubt; see the notes after the results.", "structure": {"cell": {"a": 4.485, "b": 13.455, "c": 6.471}, "sites": [["Pd", "4k", 0, 0, 0.2502], ["Pd", "8n", 0, 0.3324, 0.2502], ["Ag", "2b", 0.5, 0, 0], ["Au", "2c", 0.5, 0, 0.5], ["Au", "4i", 0, 0.1657, 0], ["Au", "4j", 0, 0.1655, 0.5]], "relaxed_in": "r²SCAN", "starting_structure": "a calculated one from the Alexandria database"}, "values": {"mean_charges_e": {"Pd": 0.07, "Ag": 0.19, "Au": -0.13}, "mean_basin_volumes_Å3": {"Pd": 15.3, "Ag": 15.3, "Au": 17.6}}, "ground_state": {"method": "r²SCAN", "program": "our DFT code", "energy_above_hull_meV_per_atom": 28, "magnetic_order": "none"}, "notes_on_the_results": {"notes": ["The remaining notes are on the crystal's structure and ground state.", "Started from a learned potential's guess instead, DFT relaxes the crystal into another form, with space group Cmmm and 16.13 Å³ per atom, which is 13 meV per atom lower.", "Another structure of this formula, one from Alexandria in space group P2/m, lies 15 meV per atom below the crystal."]}, "run_times": {"this_property": ["Our DFT code, r²SCAN single point with Bader charges (12 atoms, 480 k-points): 17 s on 16 vCPUs (Intel Xeon)."]}}